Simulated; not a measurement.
{"formula": "ZnTe", "space_group": "P6_3mc", "property": "point defect", "of": {"defect": "interstitial H"}, "method": {"name": "r²SCAN+rVV10 supercell at one k-point, searched from several starting structures in PBEsol, corrected for its size, and set against HSE06's band edges", "program": "VASP 6.6.1, with our DFT code for the band edges and the permittivity, and pydefect 0.10.1 for the correction", "known_error": "Hydrogen's levels were 0.07 eV from measured ones on average in eight semiconductors; formation energies were 0.5 eV off for Schottky and Frenkel pairs, nearly all in halides, and a like calculation of neutral oxygen vacancies was 0.8 eV off."}, "notes": ["Charges from +1 to −1 were calculated, in a supercell of 112 atoms whose images lie 11.4 Å apart. There, at one mean-value k-point, away from Γ, VASP relaxed twelve defect structures with PBEsol, and then, with r²SCAN+rVV10, the best at each charge that the defect held. A relaxation stops, often at its first step in the second functional, once it is predicted to gain under 4 meV more in the first or 8 meV in the second, and that gain is counted. One that runs out of steps may have up to 50 meV left. The size correction (after Kumagai and Oba) uses a static permittivity of 10.2 to 10.3 by axis.", "H₂ is taken as no richer than at 1000 K and 1 bar, and all else is at 0 K.", "Only its likeliest places were calculated, so a lower one may have been missed. Only the nearest neighbours are listed, so longer bonds may be left out.", "The remaining notes are on the crystal's structure and ground state.", "A crystal with this formula and space group has been made, but this one began from another, predicted structure, and needn't have the same arrangement of atoms.", "The gap in r²SCAN+rVV10 is typically 20 to 30% too narrow, by our tests.", "With spin–orbit coupling a gap in r²SCAN+rVV10 is usually too narrow, so it needn't be nearer the real one than the gap without."], "caution": "Some of these results are doubtful; see the notes after them.", "structure": {"cell": {"a": 4.297, "c": 28.127}, "sites": [["Zn", "2a", 0, 0, 0], ["Zn", "2b", "1/3", "2/3", 0.1248], ["Zn", "2b", "1/3", "2/3", 0.3752], ["Zn", "2b", "1/3", "2/3", 0.7499], ["Te", "2a", 0, 0, 0.0936], ["Te", "2b", "1/3", "2/3", 0.2184], ["Te", "2b", "1/3", "2/3", 0.4687], ["Te", "2b", "1/3", "2/3", 0.8438]], "relaxed_in": "r²SCAN+rVV10", "starting_structure": "a guess, made by putting other elements into another crystal's structure, and relaxing or resizing it with learned potentials"}, "values": {"host_band_gap_eV": 2.33, "stable_charges": [1, -1], "transition_levels": [{"charges": "+1/-1", "above_valence_band_eV": 0.96, "below_conduction_band_eV": 1.36}], "formation_energy_with_fermi_level_at_valence_band_top_eV": {"+1": 1.33, "-1": 3.25}, "formation_energy_with_fermi_level_in_mid_gap_eV": 2.09, "growth_for_these_energies": {"favours_the_defect": "most", "chemical_potentials_from_elements_at_0_K_eV": {"H": -0.71}, "in_equilibrium_with": ["H₂ gas at 1000 K and 1 bar"]}}, "ground_state": {"method": "r²SCAN+rVV10", "program": "our DFT code", "energy_above_hull_meV_per_atom": 0, "magnetic_order": "none"}, "notes_on_the_results": {"notes": ["Aligned by the mean electrostatic potential, HSE06's valence-band top lies 0.26 eV below r²SCAN+rVV10's, and its conduction-band bottom 0.22 eV above r²SCAN+rVV10's, whose gap is 1.85 eV with the supercell's settings. These values leave out spin–orbit coupling, which narrows the ground state's gap by 0.27 eV. Unless it is said below, a deep level stays put while those edges move, so its depth changes by that edge's shift.", "The level (+1/−1) takes more than one electron at once (negative U), and there the charge 0 lies 0.34 eV higher with its hole self-trapped (and its self-interaction taken out).", "At a charge of +1, it has 1 Te at 1.69 Å and 1 Zn at 1.99 Å. At a charge of −1, it has 2 Zn at 1.67 to 1.74 Å, and 2 Zn atoms have moved 0.8 to 0.9 Å towards it.", "The following capture's numbers are only for information, and aren't settled, since one of its two states is never stable. At a charge of 0 the defect can capture an electron from the conduction-band bottom, which frees 1.70 eV. The atoms then move, by 9.7 amu^½ Å in mass-weighted distance, and give 0.70 eV to phonons, so the emission peaks at 1.00 eV. Of that relaxation, 0.03 eV is the correction for the cell's size, mostly for the ions' polarisation beyond it. The motion and its forces are only those within the cell. By the forces that set off that motion, the phonons' mean energy is 22 meV, and so the Huang–Rhys factor is 31. That makes the band 0.29 eV wide at half its height in the cold, and 0.46 eV at 300 K. The two states' parabolas cross 0.36 eV up, which is the classical barrier to capture without light. Any error in HSE06's gap passes into these energies. This capture is at the level (0/−1), 0.63 eV above the valence-band top and 1.70 eV below the conduction-band bottom. That isn't among the levels above, since the state at a charge of 0 misses being stable by 0.34 eV where it comes nearest. In that state the hole traps itself. 27% of its orbital is on one H, with 15% on one Zn and 29% in all on three Te nearby. The H's 2 bonds to Zn, of 1.67 to 1.74 Å, lengthen by between 0.00 and 1.22 Å. The H moves 0.70 Å relative to those neighbours.", "With the Fermi level at the valence-band top, the formation energy is 2.63 eV at a charge of 0. By these runs that charge is never stable.", "Another form of this crystal is 1 meV per atom lower, so this one may be unstable to a distortion that this supercell can't hold."]}, "run_times": {"this_property": ["Our DFT code, r²SCAN single point, 2 runs (16 atoms): 14 s (27 k-points) and 42 s (162 k-points) on 4 vCPUs (AMD EPYC).", "Our DFT code, r²SCAN single point with band energies (16 atoms, 27 k-points, bands at 32 k-points): 18 s on 16 vCPUs (AMD EPYC).", "Our DFT code, r²SCAN single point with band energies (16 atoms, 27 k-points, bands at 3 k-points): 12 s on 4 vCPUs (AMD EPYC).", "Our DFT code, HSE06 single point with band energies (16 atoms, 27 k-points, bands at 1 k-point): 2.3 min on 16 vCPUs (Intel Xeon).", "Our DFT code, r²SCAN single point with band energies (16 atoms, 49 k-points, bands at 4 k-points): 15 s on 4 vCPUs (Intel Xeon).", "Our DFT code, r²SCAN DFPT Γ-point phonons, permittivity and Born charges with their ground state (16 atoms, 49 k-points, 200-point k-mesh for the density and further k-points of its own for the field's response): 2.6 min on 16 vCPUs (Intel Xeon).", "pydefect, finite-size charge corrections, 20 runs: 2 to 11 s each on 4 vCPUs (AMD EPYC), summing to 77 s.", "Its runs, timed or not, include those on the perfect crystal, and any on an element, but not those behind its hull of competing phases."]}}